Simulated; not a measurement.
{"formula": "CsOs2O6", "space_group": "Fd-3m", "property": "the elastic constants, and the bulk, shear and Young's moduli, in a hybrid", "method": {"name": "small strains in a hybrid, starting from the crystal as relaxed in B3LYP", "program": "dft", "run_in": "B3LYP", "in_general": "The crystal is strained slightly along each independent direction, in the hybrid that relaxed it and its own magnetic order. Each cell's atoms are relaxed on a coarse k-mesh, and r²SCAN's change of stress on a fine one corrects for that, except in a magnetic or correlated insulator, or where a strain nearly closes r²SCAN's gap. The moduli are Hill's means at 0 K. The DFT code relaxes the crystal and each strained cell's atoms, and gives the stresses. Our own scripts combine them and fit the constants.", "caveats": ["Those differ slightly, which adds to the error of any difference between the runs, and can by itself fail a check."]}, "caution": "Some of these results are doubtful; see the notes after them.", "values": {"bulk_modulus_in_GPa": null, "shear_modulus_in_GPa": null, "Young's_modulus_in_GPa": null}, "structure": {"origin_choice": 2, "cell": {"a": 10.238}, "sites": [["Cs", "8a", 0.125, 0.125, 0.125], ["Os", "16d", 0.5, 0.5, 0.5], ["O", "48f", 0.4363, 0.125, 0.125]], "relaxed_in": "B3LYP", "starting_structure": "a calculated one from the Materials Project"}, "notes_on_the_results": {"notes": ["There are no reliable elastic constants in B3LYP. A strained cell lies 12.1 meV per atom lower than it would if its stress were linear in the strain, so the stresses give no reliable elastic constants. That can happen where a strain lets an open shell's orbitals or spins settle into another state, or where the crystal is near an instability.", "A linear fit to the stresses all the same gives, in GPa, C₁₁ = 223, C₁₂ = 97.3, C₄₄ = 82.7 (atoms relaxed under strains of about 2%, averaged over magnetic domains). Hill's mean of those gives a bulk modulus of 139 GPa and a shear modulus of 74.0 GPa. These numbers may be far off, and don't count as results."]}, "run_times": {"this_calculation": ["r²SCAN relaxation in a fixed cell for the elastic constants, 9 runs (36 atoms, 384 k-points, spin-polarised): from 8.8 min (5 steps) to 43 min (8 steps) on 16 vCPUs (AMD EPYC), summing to 3.5 h.", "B3LYP relaxation in a fixed cell for the elastic constants, 5 runs (36 atoms, 8 k-points, spin-polarised): from 6.2 min (4 steps) to 70 min (10 steps) on 16 vCPUs, summing to 3.3 h.", "r²SCAN single point for the elastic constants, 14 runs (36 atoms, spin-polarised): from 26 s (8 k-points) to 68 s (18 k-points) on 4 vCPUs (Intel Xeon), summing to 9.7 min.", "r²SCAN single point for the elastic constants, 4 runs (36 atoms, 18 k-points, spin-polarised): 17 to 29 s each on 16 vCPUs, summing to 91 s.", "r²SCAN single point for the elastic constants, 10 runs (36 atoms, 384 k-points, spin-polarised): 3.0 to 28 min each on 16 vCPUs, summing to 80 min.", "B3LYP single point for the elastic constants, 4 runs (36 atoms, 18 k-points, spin-polarised): 6.0 to 15 min each on 32 vCPUs, summing to 41 min.", "Together these used 152 vCPU-hours."]}}